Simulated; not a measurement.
{"series": "decomposition of an adsorbed fragment, as the crystal changes (reaction: SiHCl* → SiH* + Cl*; face: (001)-2×1; cover of the other sites: none; strain: that of growth on Si; bridging the two atoms of one dimer (Si and Si))", "what_changes": "the crystal", "about": "These values are gathered from the members' own records, and the series may have further members that aren't given here. A pair of members is compared in the methods that have both. The methods disagree on it if two put it in opposite orders, each by more than any stated margin, and it's otherwise too close to tell if one is within that margin. Signs are counted likewise. A percentage is null where the mean size is within the margin. Agreement between methods doesn't show that they're right.", "quantities": [{"quantity": "the barrier from the lowest earlier minimum on the surface to the saddle, in eV", "methods_and_checks": ["Plane-wave PAW DFT on slabs in the DFT code, with no zero-point terms. A learned potential proposed the structures, r²SCAN+rVV10 converged them, and any other method is a single point on those. This sort of step missed our check against measurements. Against a barrier that we estimated from the measured lifetime of SiH₃ on Si(001) and an assumed prefactor, with zero-point terms added and the lowest of our mechanisms, r²SCAN+rVV10 was 0.34 eV too low (36% of its size). On the same structures the error was 0.34 eV (37%) in HSE06-D3(BJ), 0.53 eV (56%) in rev-vdW-DF2, 0.40 eV (43%) in RPBE. RPBE has no dispersion term, so can put a state that dispersion binds, as it does a large adsorbed molecule, far too high. The methods' agreement is therefore also counted without it."], "members": [{"member": "Si", "r²SCAN+rVV10": 0.75, "HSE06-D3(BJ)": 0.82, "rev-vdW-DF2": 0.62, "RPBE": 0.79}, {"member": "Si₀.₅Ge₀.₅", "note": "Its own record lists a doubt. ", "r²SCAN+rVV10": 0.66, "HSE06-D3(BJ)": 0.76, "rev-vdW-DF2": 0.47, "RPBE": 0.63}], "agreement": {"margin": 0.03, "all methods but RPBE": {"on_each_member's_sign": {"agree": 2, "disagree": 0}, "on_each_pair's_order": {"agree": 1, "disagree": 0}}, "all methods": {"on_each_member's_sign": {"agree": 2, "disagree": 0}, "on_each_pair's_order": {"agree": 1, "disagree": 0}}, "HSE06-D3(BJ) against r²SCAN+rVV10": {"on_each_member's_sign": {"agree": 2, "disagree": 0}, "on_each_pair's_order": {"agree": 1, "disagree": 0}, "mean_difference": 0.085, "mean_absolute_difference_as_percent_of_the_mean_size": 12.1, "mean_absolute_difference_in_changes_between_members_as_percent_of_their_mean_size": 33.3}, "rev-vdW-DF2 against r²SCAN+rVV10": {"on_each_member's_sign": {"agree": 2, "disagree": 0}, "on_each_pair's_order": {"agree": 1, "disagree": 0}, "mean_difference": -0.16, "mean_absolute_difference_as_percent_of_the_mean_size": 22.7, "mean_absolute_difference_in_changes_between_members_as_percent_of_their_mean_size": 66.7}, "RPBE against r²SCAN+rVV10": {"on_each_member's_sign": {"agree": 2, "disagree": 0}, "on_each_pair's_order": {"agree": 1, "disagree": 0}, "mean_difference": 0.005, "mean_absolute_difference_as_percent_of_the_mean_size": 5.0, "mean_absolute_difference_in_changes_between_members_as_percent_of_their_mean_size": 77.8}}}, {"quantity": "the largest rise on the whole way from the reactants to the products, any desorption included, in eV", "methods_and_checks": ["Plane-wave PAW DFT on slabs in the DFT code, with no zero-point terms. A learned potential proposed the structures, r²SCAN+rVV10 converged them, and any other method is a single point on those. This sort of step missed our check against measurements. Against a barrier that we estimated from the measured lifetime of SiH₃ on Si(001) and an assumed prefactor, with zero-point terms added and the lowest of our mechanisms, r²SCAN+rVV10 was 0.34 eV too low (36% of its size). On the same structures the error was 0.34 eV (37%) in HSE06-D3(BJ), 0.53 eV (56%) in rev-vdW-DF2, 0.40 eV (43%) in RPBE. RPBE has no dispersion term, so can put a state that dispersion binds, as it does a large adsorbed molecule, far too high. The methods' agreement is therefore also counted without it."], "members": [{"member": "Si", "r²SCAN+rVV10": 0.75, "HSE06-D3(BJ)": 0.82, "rev-vdW-DF2": 0.62, "RPBE": 0.79}, {"member": "Si₀.₅Ge₀.₅", "note": "Its own record lists a doubt. ", "r²SCAN+rVV10": 0.66, "HSE06-D3(BJ)": 0.76, "rev-vdW-DF2": 0.47, "RPBE": 0.63}], "agreement": {"margin": 0.03, "all methods but RPBE": {"on_each_member's_sign": {"agree": 2, "disagree": 0}, "on_each_pair's_order": {"agree": 1, "disagree": 0}}, "all methods": {"on_each_member's_sign": {"agree": 2, "disagree": 0}, "on_each_pair's_order": {"agree": 1, "disagree": 0}}, "HSE06-D3(BJ) against r²SCAN+rVV10": {"on_each_member's_sign": {"agree": 2, "disagree": 0}, "on_each_pair's_order": {"agree": 1, "disagree": 0}, "mean_difference": 0.085, "mean_absolute_difference_as_percent_of_the_mean_size": 12.1, "mean_absolute_difference_in_changes_between_members_as_percent_of_their_mean_size": 33.3}, "rev-vdW-DF2 against r²SCAN+rVV10": {"on_each_member's_sign": {"agree": 2, "disagree": 0}, "on_each_pair's_order": {"agree": 1, "disagree": 0}, "mean_difference": -0.16, "mean_absolute_difference_as_percent_of_the_mean_size": 22.7, "mean_absolute_difference_in_changes_between_members_as_percent_of_their_mean_size": 66.7}, "RPBE against r²SCAN+rVV10": {"on_each_member's_sign": {"agree": 2, "disagree": 0}, "on_each_pair's_order": {"agree": 1, "disagree": 0}, "mean_difference": 0.005, "mean_absolute_difference_as_percent_of_the_mean_size": 5.0, "mean_absolute_difference_in_changes_between_members_as_percent_of_their_mean_size": 77.8}}}, {"quantity": "the reaction energy, in eV", "methods_and_checks": ["Plane-wave PAW DFT on slabs in the DFT code, with no zero-point terms. A learned potential proposed the structures, r²SCAN+rVV10 converged them, and any other method is a single point on those. This sort of step missed our check against measurements. Against a barrier that we estimated from the measured lifetime of SiH₃ on Si(001) and an assumed prefactor, with zero-point terms added and the lowest of our mechanisms, r²SCAN+rVV10 was 0.34 eV too low (36% of its size). On the same structures the error was 0.34 eV (37%) in HSE06-D3(BJ), 0.53 eV (56%) in rev-vdW-DF2, 0.40 eV (43%) in RPBE. RPBE has no dispersion term, so can put a state that dispersion binds, as it does a large adsorbed molecule, far too high. The methods' agreement is therefore also counted without it."], "members": [{"member": "Si", "r²SCAN+rVV10": 0.04, "HSE06-D3(BJ)": 0.12, "rev-vdW-DF2": 0.03, "RPBE": 0.15}, {"member": "Si₀.₅Ge₀.₅", "note": "Its own record lists a doubt.", "r²SCAN+rVV10": 0.01, "HSE06-D3(BJ)": 0.1, "rev-vdW-DF2": -0.05, "RPBE": 0.05}], "agreement": {"margin": 0.03, "all methods but RPBE": {"on_each_member's_sign": {"agree": 0, "disagree": 1, "too_close_to_tell": 1}, "on_each_pair's_order": {"agree": 0, "disagree": 0, "too_close_to_tell": 1}}, "all methods": {"on_each_member's_sign": {"agree": 0, "disagree": 1, "too_close_to_tell": 1}, "on_each_pair's_order": {"agree": 0, "disagree": 0, "too_close_to_tell": 1}}, "HSE06-D3(BJ) against r²SCAN+rVV10": {"on_each_member's_sign": {"agree": 1, "disagree": 0, "too_close_to_tell": 1}, "on_each_pair's_order": {"agree": 0, "disagree": 0, "too_close_to_tell": 1}, "mean_difference": 0.085, "mean_absolute_difference_as_percent_of_the_mean_size": null, "mean_absolute_difference_in_changes_between_members_as_percent_of_their_mean_size": null}, "rev-vdW-DF2 against r²SCAN+rVV10": {"on_each_member's_sign": {"agree": 0, "disagree": 0, "too_close_to_tell": 2}, "on_each_pair's_order": {"agree": 0, "disagree": 0, "too_close_to_tell": 1}, "mean_difference": -0.035, "mean_absolute_difference_as_percent_of_the_mean_size": null, "mean_absolute_difference_in_changes_between_members_as_percent_of_their_mean_size": null}, "RPBE against r²SCAN+rVV10": {"on_each_member's_sign": {"agree": 1, "disagree": 0, "too_close_to_tell": 1}, "on_each_pair's_order": {"agree": 0, "disagree": 0, "too_close_to_tell": 1}, "mean_difference": 0.075, "mean_absolute_difference_as_percent_of_the_mean_size": null, "mean_absolute_difference_in_changes_between_members_as_percent_of_their_mean_size": null}}}]}